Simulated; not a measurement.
{"formula": "Ti2Ge", "space_group": "I4/mmm", "property": "electric field gradients and quadrupole couplings", "method": {"name": "r²SCAN", "program": "dft", "known_error": "In our tests on 74 crystals, none a known magnet or with a U, 83 quadrupole couplings lay typically 10% from the measured ones, but small ones can be far off, and in four salts with nearly degenerate d orbitals Fe's Mössbauer splittings were mostly 1.6 to 3 times too large."}, "notes": ["The gradients are for atoms at rest. Vzz is the tensor's principal value of largest size. A coupling is the size of eQVzz/h, for the isotope's tabulated quadrupole moment Q (Stone, IAEA, INDC(NDS)-0833, 2021). A site's number counts its element's sites in the structure's order.", "The remaining notes are on the crystal's structure and ground state.", "r²SCAN can give a metal moments that are too large, or that the real one lacks, and can choose the wrong order."], "caution": "Some of these results are doubtful; see the notes after them.", "structure": {"cell": {"a": 3.694, "c": 14.324}, "sites": [["Ti", "4c", 0, 0.5, 0], ["Ti", "4e", 0, 0, 0.1776], ["Ge", "4e", 0, 0, 0.3611]], "relaxed_in": "r²SCAN", "starting_structure": "a calculated one from the Alexandria database"}, "values": {"sites": {"Ti1": {"Vzz_1e21_V_per_m2": -1.68, "asymmetry": 0.64, "Vzz_axis": "along c", "isotope": "49Ti", "quadrupole_coupling_size_MHz": 10.0, "highest_NQR_line_MHz": 2.05}, "Ti2": {"Vzz_1e21_V_per_m2": -3.91, "asymmetry": 0.02, "Vzz_axis": "along c (towards a neighbouring Ge)", "isotope": "49Ti", "quadrupole_coupling_size_MHz": 23.4, "highest_NQR_line_MHz": 5.0}, "Ge": {"Vzz_1e21_V_per_m2": -2.52, "asymmetry": 0.13, "isotope": "73Ge", "quadrupole_coupling_size_MHz": 11.9, "highest_NQR_line_MHz": 1.98}}}, "ground_state": {"method": "r²SCAN", "program": "dft", "energy_above_hull_meV_per_atom": 24, "magnetic_order": "antiferromagnetic"}, "notes_on_the_results": {"notes": ["At Ge, a coarser mesh of k-points may change the gradient by up to a quarter, or by 0.04 × 10²¹ V/m² where it is small.", "The gradients are those of the magnetic state, whose order, uneven filling of the orbitals or slight distortion can give a site a gradient or an asymmetry that the structure's symmetry forbids. Where it makes a site's atoms differ, the largest is given. Vzz runs from −3.91 to −3.76 at Ti2. An NQR line leaves out the hyperfine field of that order, which would split it.", "The remaining notes are on the crystal's structure and ground state.", "The crystal lies 24 meV per atom above another structure of this formula, one from Alexandria in space group P-62m.", "In its magnetic order, a distortion shifts atoms by up to 0.02 Å, which is averaged out in the structure that is given."]}, "run_times": {"this_property": ["r²SCAN single point with electric field gradients, 2 runs (24 atoms, spin-polarised): 71 s (245 k-points) and 2.1 min (486 k-points) on 16 vCPUs (AMD EPYC)."]}}